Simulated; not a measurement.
{"formula": "HfTiZn3", "space_group": "Cmcm", "property": "orbital make-up of the electronic states", "method": {"name": "r²SCAN, with Löwdin's projections of the states", "program": "our DFT code", "known_error": "In our tests on 61 crystals, our DFT code and VASP agreed within 0.05 eV on a centre and 1 point on a share nine times in ten, but another choice of orbitals often changes a share by 10 to 60% of itself, and typically moves a centre by 0.1 eV, or by 0.3 for an early metal's d and 0.7 for a metal's p."}, "notes": ["Our DFT code projects the states on free atoms' orbitals, made orthogonal by Löwdin's method, and our own script averages over energy, so counts and shares are approximate.", "A shell's centre is the mean energy of the middle 80% of its filled states, over all its element's atoms, and its marks are the means around their 10% and 90% points. Its count includes its share of the bonds, so a formally empty shell has one too.", "In our tests against measurement (in arXiv:1505.05245 and arXiv:2007.11150), r²SCAN put the d states of Zn and Cd 1.6 to 3.2 eV too high.", "Energies are from the Fermi level, and states are counted down to −17 eV. A shell may have gaps between its marks, so its centre is a mean and needn't be a level. Weight in a distant band can pull a mark far out, and the centre too.", "Densities of states are of both spins, and are converged to about 5%, except beside narrow peaks and in dips. Those at the Fermi level are averaged over about 0.1 eV, so beside a steep edge they take in its tail.", "The rest of the states lies in shells that aren't named, such as most elements' outer s, or in no orbital, as between the atoms. Most metals' empty p shells aren't projected on, so their neighbours' counts and shares take in part of that weight.", "These states are calculated without spin–orbit coupling, which would split Hf 5d.", "The remaining notes are on the crystal's structure and ground state.", "r²SCAN can give a metal moments that are too large, or that the real one lacks, and can choose the wrong order."], "caution": "The crystal's structure or ground state is in some doubt; see the notes after the results.", "values": {"filled_shells": {"Hf 5d": {"electrons_per_atom": 3.7, "centre_eV": -2.03, "lower_mark_eV": -6.1, "upper_mark_eV": -0.3}, "Ti 3d": {"electrons_per_atom": 3.1, "centre_eV": -1.18, "lower_mark_eV": -3.8, "upper_mark_eV": -0.2}, "Zn 3d": {"electrons_per_atom": 9.9, "centre_eV": -7.29, "lower_mark_eV": -7.8, "upper_mark_eV": -6.8}}, "states_at_the_fermi_level_per_eV_per_atom": 0.63, "mean_states_per_eV_per_atom_in_ranges_from_the_fermi_level": {"−1.5 to 0 eV": 0.75, "−0.3 to 0 eV": 0.75, "0 to 0.3 eV": 0.56, "0 to 1.5 eV": 0.54}, "shares_at_the_fermi_level_percent": {"Hf 5d": 42, "Ti 3d": 36, "Zn 3d": 2, "the rest": 21}, "states_at_the_fermi_level_per_eV_per_atom_of_its_element": {"Hf 5d": 1.32, "Ti 3d": 1.13, "Zn 3d": 0.021}}, "structure": {"cell": {"a": 3.062, "b": 25.247, "c": 4.195}, "sites": [["Hf", "4c", 0, 0.0751, 0.25], ["Ti", "4c", 0, 0.7818, 0.25], ["Zn", "4c", 0, 0.3763, 0.25], ["Zn", "4c", 0, 0.4754, 0.25], ["Zn", "4c", 0, 0.6766, 0.25]], "relaxed_in": "r²SCAN", "starting_structure": "a calculated one from the Alexandria database"}, "ground_state": {"method": "r²SCAN", "program": "our DFT code", "energy_above_hull_meV_per_atom": 52, "magnetic_order": "ferromagnetic", "kind_of_order_is_decided_in_this_method": false}, "notes_on_the_results": {"notes": ["Within 1.5 eV of the Fermi level the density of states, per eV and atom and averaged over about 0.1 eV, is highest (0.92) at −0.50 eV. It stays above half of that from −1.93 to +1.13 eV, which reaches beyond those 1.5 eV. Within 1.5 eV of the Fermi level it is lowest (0.42) at +1.20 eV.", "The remaining notes are on the crystal's structure and ground state.", "The magnetic order is undecided, since the lowest states are too close to rank with confidence."]}, "run_times": {"this_property": ["Our DFT code, r²SCAN single point with density of states (10 atoms, 1,296 k-points, 7,744-point k-mesh for the density of states, spin-polarised): 6.5 min on 16 vCPUs (AMD EPYC)."]}}